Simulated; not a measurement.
{"formula": "TaNb3Se8", "space_group": "R-3m", "property": "relaxed structure and formation energy", "method": {"name": "r²SCAN+rVV10", "program": "dft", "known_error": "On layered crystals in our tests, it missed measured formation enthalpies by 0.08 eV per atom and volumes by 1.9% on average. Its competing phases and elements may have used any of our builds. Put on one zero, their energies agreed within 0.13 meV per atom in nine of ten, but about one magnetic run in fifty ended in another state."}, "notes": ["A learned potential took the relaxation's first steps, and DFT finished it. No distortion of lower symmetry was looked for, except any that an order of spins or orbitals brings, so the crystal may be unstable against one.", "The values with spin–orbit coupling rest on a further run, with no atom moved. All the others leave it out.", "The hull is built from a list of measured and predicted phases of these elements, in the same method. Most of those were relaxed by a learned potential and then loosely by DFT, which in a few left the potential's cell as it was.", "In our tests the cohesive energies of 22 transition metals missed by 0.4 eV per atom on average, and a compound carries its elements' errors in proportion.", "The states at the Fermi level are averaged over about 0.1 eV.", "A label such as Se1 counts that element's sites, in the structure's order.", "The formation energy is relative to bcc Ta, bcc Nb and trigonal Se."], "caution": "Some of these results are doubtful; see the notes after them.", "structure": {"cell": {"a": 6.967, "c": 19.338}, "sites": [["Ta", "3a", 0, 0, 0], ["Nb", "9e", 0.5, 0, 0], ["Se", "6c", 0, 0, 0.248], ["Se", "18h", 0.1657, 0.8343, 0.0851]], "relaxed_in": "r²SCAN+rVV10", "before_relaxation": {"source": "a calculated one from the Alexandria database", "space_group": "C2/m", "cell": {"a": 12.044, "b": 6.949, "c": 7.875, "beta": 119.76}, "sites": [["Ta", "2a", 0, 0, 0], ["Nb", "2b", 0, 0.5, 0], ["Nb", "4e", 0.25, 0.25, 0], ["Se", "4i", 0.2456, 0, 0.2462], ["Se", "4i", 0.2531, 0, 0.7528], ["Se", "8j", 0.0029, 0.2485, 0.7539]]}}, "values": {"formation_energy_eV_per_atom": -0.943, "energy_above_hull_meV_per_atom": 50, "cohesive_energy_eV_per_atom": 5.13, "band_gap_eV": 0.0, "states_at_fermi_level_per_eV_per_atom": 0.61, "unenhanced_sommerfeld_coefficient_mJ_per_K2_per_mol_of_atoms": 1.43, "density_g_per_cm3": 6.69, "volume_Å3_per_atom": 22.58, "magnetic_order": "none", "kind_of_order_is_decided_in_this_method": false, "list_of_orders": [{"order": "parallel spins", "energy_meV_per_magnetic_atom": -1.2}, {"order": "no moments", "energy_meV_per_magnetic_atom": 0}], "formation_energy_with_spin_orbit_eV_per_atom": -0.942, "band_gap_with_spin_orbit_eV": 0.0, "states_at_fermi_level_with_spin_orbit_per_eV_per_atom": 0.61, "dimensions_of_bonding": 2, "is_polar": false, "nearest_neighbours_Å": {"Ta–Se": 2.59, "Nb–Se": 2.6}, "neighbours": {"Ta": "6 Se at 2.59 Å and 6 Nb at 3.48 Å [TaSe₆ octahedron, angles 84 to 96°]", "Nb": "6 Se at 2.60 Å, 4 Nb at 3.48 Å and 2 Ta at 3.48 Å [NbSe₆ octahedron, angles 84 to 96°]", "Se1": "3 Nb at 2.60 Å", "Se2": "1 Ta at 2.59 Å and 2 Nb at 2.60 Å"}, "lowest_mixture_of_other_formulas": [{"formula": "NbSe2", "space_group": "P6_3/mmc", "share_of_atoms": 0.5, "formation_energy_eV_per_atom": -1.009, "structure_is_from": "the Materials Project"}, {"formula": "TaNbSe4", "space_group": "P-6m2", "share_of_atoms": 0.5, "formation_energy_eV_per_atom": -0.973, "structure_is_by_analogy": true}], "energy_above_that_mixture_meV_per_atom": 48}, "notes_on_the_results": {"notes": ["The crystal's relaxation began in space group C2/m with 12 atoms in the primitive cell, and ended within 0.03 Å of the higher symmetry of space group R-3m.", "Through its 6 Se, Ta shares edges with 6 Nb. Through its 6 Se, Nb shares edges with 2 Ta and 4 Nb.", "The strongest bonds, judged by their lengths, form layers, and the shortest contact between those is Se–Se at 3.73 Å.", "The crystal lies 50 meV per atom above another structure of this formula, one built by analogy with a form of Nb₃MoSe₈, in space group Pm. That structure has a formation energy of −0.993 eV per atom and 22.5 Å³ per atom, and is listed with 12 atoms in its primitive cell. On its own mesh of k-points, that structure's gap is 0.2 eV in r²SCAN+rVV10 (a full calculation may find another magnetic order, and a gap that differs by about 1 eV).", "The magnetic order is undecided, since the lowest states are too close to rank with confidence. One of them has a net moment of 0.6 μB per formula unit, and the values are for another.", "This is the lowest state found from eight collinear starts. The list's distances and energies, per Nb, are from rougher runs with fewer k-points, on the structure relaxed from parallel spins. The differences below zero are too small for those runs to tell, and the lowest had no final run."]}, "run_times": {"relaxation_and_ground_state": ["The learned potential PET-MAD, first guess at the structure, which DFT may not use (12 atoms): 16 s on 4 vCPUs (Intel Xeon).", "r²SCAN+rVV10 single point (12 atoms, 36 k-points, spin-polarised): 19 s on 4 vCPUs (Intel Xeon).", "r²SCAN+rVV10 single point, 11 runs (light settings): from 7 s (12 atoms, 120 k-points) to 2.0 min (24 atoms, 64 k-points, spin-polarised) on 16 vCPUs (Intel Xeon), summing to 6.7 min.", "r²SCAN+rVV10 relaxation, 2 runs (12 atoms): 14 s (336 k-points, 4 steps) and 30 s (135 k-points, 7 steps) on 16 vCPUs.", "r²SCAN+rVV10 single point with band energies (12 atoms, 180 k-points, bands at 242 k-points): 22 s on 16 vCPUs (Intel Xeon).", "r²SCAN+rVV10 single point with density of states (12 atoms, 75 k-points, 600-point k-mesh for the density of states): 13 s on 16 vCPUs (Intel Xeon).", "r²SCAN+rVV10+SOC single point with density of states (12 atoms, 75 k-points, 600-point k-mesh for the density of states): 80 s on 16 vCPUs (Intel Xeon).", "Together these used 2.5 vCPU-hours."]}}